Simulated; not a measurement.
{"formula": "NaTa3O8", "space_group": "Ibam", "property": "refractive index and optical absorption", "method": {"name": "r²SCAN by independent particles, moved to HSE06's gap, without excitons, local fields, phonons or spin–orbit coupling", "program": "dft", "known_error": "In our tests on 54 crystals with direct gaps over 1.2 eV, it missed the refractive index measured below the gap by 3% on average, while Abbe numbers were about a quarter too high, and absorption near the edge was often only half the measured."}, "notes": ["The onsets share the error of HSE06's gap. In our tests on 35 oxides of early transition metals to which it gave over 4 eV, HSE06's gap was always wider than the measured one, mostly an edge of absorption, by 1.0 eV on average.", "Coordinates of k are in the reciprocal axes of the conventional cell.", "The remaining notes are on the crystal's structure and ground state.", "A real form can lie above another if it is made at high pressure or temperature. DFT can also misrank two forms, as r²SCAN puts rutile above anatase, and hcp Co above bcc.", "In a wide-gap oxide of Ti, V, Nb, Ta, Mo or W, the gap in r²SCAN is typically 0 to 15% below the measured edge of absorption, by our tests."], "caution": "The crystal's structure or ground state is in some doubt; see the notes after the results.", "values": {"refractive_index_at_long_wavelengths": 2.17, "electronic_permittivity": 4.73, "refractive_index_at_589_nm": 2.23, "refractive_index_at_589_nm_by_polarisation": {"along a": 2.28, "along b": 2.23, "along c": 2.17}, "birefringence_at_long_wavelengths": 0.092, "birefringence_at_589_nm": 0.107, "abbe_number": 30, "onset_of_direct_absorption_at_1_per_μm_eV": 4.49, "onset_above_band_gap_eV": 0.22, "onset_of_direct_absorption_at_10_per_μm_eV": 5.24, "direct_absorption_at_589_nm_per_μm": 0, "efficiency_of_an_ideal_solar_cell_0.5_μm_thick_by_direct_absorption_percent": 0.0}, "structure": {"cell": {"a": 7.244, "b": 10.411, "c": 7.024}, "sites": [["Na", "4a", 0, 0, 0.25], ["Ta", "4b", 0.5, 0, 0.25], ["Ta", "8j", 0.2395, 0.2628, 0], ["O", "8j", 0.0112, 0.8272, 0], ["O", "8j", 0.115, 0.4298, 0], ["O", "16k", 0.1947, 0.358, 0.2968]], "relaxed_in": "r²SCAN", "starting_structure": "a measured one from the Crystallography Open Database"}, "ground_state": {"method": "r²SCAN", "program": "dft", "energy_above_hull_meV_per_atom": 8, "magnetic_order": "none"}, "notes_on_the_results": {"notes": ["Every transition is moved up by 1.06 eV, which makes the least direct gap 4.44 eV, as in HSE06. The band gap in HSE06 is 4.27 eV, and without phonons nothing is absorbed between the two.", "The transition across r²SCAN's least direct gap, at a point near k = (0, 0.6, 0), is weak: its Kane energy 2|p|²/m is 0.27 eV, as a mean over polarisations (0.80 along a, 0.00 along b and 0.00 along c). The first transition at that point whose mean Kane energy is 1 eV or more lies 0.48 eV higher.", "Some polarisation reaches 1 per μm at 4.45 eV, and at 4.79 eV all of them do, a spread of 0.34 eV. By axis, it is first reached at 4.45 eV along a, 4.62 eV along b and 4.79 eV along c.", "Up to 11 eV, the mean ε₂, smoothed, has a peak of 6.5 at 6.9 eV.", "The remaining notes are on the crystal's structure and ground state.", "The crystal lies 8 meV per atom above another structure of this formula, one built by analogy with a form of LiTa₃O₈, in space group C2/c."]}, "run_times": {"this_property": ["HSE06 single point with band energies (24 atoms, 3×3×3 k-mesh, bands at 6 k-points): 33 s on 16 vCPUs (Intel Xeon).", "r²SCAN single point with independent-particle optics, 2 runs (24 atoms, 72 k-points): 30 s (1 k-point for the optics, 66 empty bands) and 6.2 min (92 empty bands) on 4 vCPUs (AMD EPYC).", "Together these used 35 vCPU-minutes."]}}